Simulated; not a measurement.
{"formula": "LaY(AsO4)2", "space_group": "I-4", "property": "phonon spectrum", "method": {"name": "harmonic phonons by finite displacements in r²SCAN", "program": "The DFT code for the forces and phonopy 4.13 for the interpolation, with our own scripts for the force constants and sums", "known_error": "In our tests of r²SCAN on insulators without moments, the highest optical frequency at Γ, without any longitudinal shift, was typically 1.3% from the measured one (91 crystals) and the entropy at 298 K 1.2% (62), with nine in ten within about 6 and 4%, but one soft polar mode was 30% too low."}, "notes": ["The force constants are from frozen waves at 4 distinct wavevectors, on a superlattice that is at least 10 Å across.", "The LO–TO splitting is from Born charges and ε∞ found by perturbation theory with r²SCAN.", "The optical frequencies at Γ are without the shift of the longitudinal modes.", "The sums over the modes are given whether or not the crystal survives to each temperature, and leave out anharmonicity and thermal expansion.", "An instability between the calculated wavevectors could be missed, as could a weak one to a uniform strain.", "The Debye temperature is that of a Debye spectrum with the same mean frequency, and can lie far from the usual one, which rests on the sound waves.", "The dispersion's lines are in the reciprocal axes of the conventional cell, and run from Γ up to the wave that doubles the primitive cell. A point with * is interpolated, which is least sure for the lowest branches, and can make a real mode imaginary. At ζ = 0 the longitudinal modes have their shift for that direction.", "Wavevectors q are in the reciprocal axes of the conventional cell.", "The remaining notes are on the crystal's structure and ground state.", "The gap in r²SCAN is typically 20 to 30% too narrow, by our tests."], "values": {"has_imaginary_modes": false, "highest_frequency_cm-1": 886, "optical_frequencies_at_gamma_cm-1": [125, 125, 141, 154, 154, 176, 193, 193, 217, 233, 239, 239, 290, 299, 299, 308, 345, 380, 389, 389, 437, 437, 455, 479, 480, 757, 770, 770, 783, 791, 791, 818, 829], "highest_longitudinal_frequency_at_gamma_cm-1": 886, "frequencies_at_zone_boundary_cm-1": {"q = (0, 0, 1)": [81, 81, 97, 97, 145, 145, 146, 164, 166, 186, 188, 188, 226, 226, 252, 262, 298, 298, 364, 371, 396, 396, 398, 426, 440, 440, 502, 511, 771, 771, 791, 791, 810, 813, 828, 833], "q = (1/2, 1/2, 0)": [86, 99, 110, 122, 133, 136, 154, 166, 193, 204, 210, 210, 219, 220, 264, 279, 283, 301, 323, 341, 362, 379, 429, 433, 448, 458, 464, 486, 757, 761, 784, 793, 820, 821, 832, 832], "q = (1/2, 0, 1/2)": [99, 107, 112, 119, 131, 152, 162, 183, 191, 197, 200, 206, 219, 234, 242, 272, 287, 311, 332, 340, 382, 393, 402, 436, 451, 454, 476, 487, 755, 759, 781, 787, 804, 821, 830, 874]}, "dispersion_cm-1": {"(ζ, 0, 0)": {"ζ = 0": [0, 0, 0, 125, 130, 141, 154, 175, 176, 193, 210, 217, 233, 239, 271, 290, 299, 303, 308, 345, 380, 389, 435, 437, 455, 460, 479, 480, 757, 770, 783, 785, 791, 818, 829, 886], "ζ = 1/2*": [99, 102, 113, 122, 134, 156, 162, 173, 188, 194, 201, 216, 223, 235, 239, 272, 284, 303, 336, 344, 382, 396, 399, 436, 451, 454, 474, 488, 755, 759, 781, 787, 803, 822, 830, 874], "ζ = 1": [81, 81, 97, 97, 145, 145, 146, 164, 166, 186, 188, 188, 226, 226, 252, 262, 298, 298, 364, 371, 396, 396, 398, 426, 440, 440, 502, 511, 771, 771, 791, 791, 810, 813, 828, 833]}, "(ζ, ζ, 0)": {"ζ = 0": [0, 0, 0, 125, 130, 141, 154, 175, 176, 193, 210, 217, 233, 239, 271, 290, 299, 303, 308, 345, 380, 389, 435, 437, 455, 460, 479, 480, 757, 770, 783, 785, 791, 818, 829, 886], "ζ = 1/4*": [63, 74, 120, 130, 136, 139, 166, 177, 182, 195, 201, 209, 232, 246, 253, 264, 288, 309, 324, 343, 358, 406, 413, 439, 448, 461, 474, 480, 760, 765, 781, 786, 798, 821, 829, 873], "ζ = 1/2": [86, 99, 110, 122, 133, 136, 154, 166, 193, 204, 210, 210, 219, 220, 264, 279, 283, 301, 323, 341, 362, 379, 429, 433, 448, 458, 464, 486, 757, 761, 784, 793, 820, 821, 832, 832]}, "(0, 0, ζ)": {"ζ = 0": [0, 0, 0, 125, 125, 142, 154, 154, 193, 193, 210, 220, 233, 239, 239, 290, 299, 299, 345, 362, 381, 389, 389, 437, 437, 465, 480, 526, 770, 770, 783, 791, 791, 818, 829, 847], "ζ = 1/2*": [48, 48, 85, 118, 118, 149, 149, 151, 189, 189, 196, 205, 234, 234, 241, 279, 298, 298, 353, 374, 380, 393, 393, 438, 438, 448, 490, 521, 770, 770, 791, 791, 792, 819, 827, 842], "ζ = 1": [81, 81, 97, 97, 145, 145, 146, 164, 166, 186, 188, 188, 226, 226, 252, 262, 298, 298, 364, 371, 396, 396, 398, 426, 440, 440, 502, 511, 771, 771, 791, 791, 810, 813, 828, 833]}}, "density_of_states": {"bin_width_cm-1": 50, "percent_of_modes": [0, 4, 11, 12, 11, 8, 7, 6, 9, 8, 0, 0, 0, 0, 0, 12, 8, 2]}, "mean_frequency_cm-1": 387, "mean_frequency_by_element_cm-1": {"La": 146, "Y": 168, "As": 331, "O": 459}, "debye_temperature_of_the_mean_frequency_K": 743, "widest_gap_cm-1": 223, "branch_groups": [{"branches": 28, "range_cm-1": [0, 526], "kinetic_energy_percent": {"O": 61, "As": 17, "La": 11, "Y": 11}}, {"branches": 8, "range_cm-1": [749, 886], "kinetic_energy_percent": {"O": 86, "As": 14}}], "zero_point_energy_meV_per_atom": 72.0, "vibrational_free_energy_meV_per_atom": {"50 K": 72, "100 K": 71, "200 K": 62, "298 K": 46, "600 K": -38, "1000 K": -204}, "vibrational_entropy_J_per_K_mol_atoms": {"50 K": 1.0, "100 K": 4.5, "200 K": 12.3, "298 K": 18.9, "600 K": 33.5, "1000 K": 45.5}, "isochoric_heat_capacity_J_per_K_mol_atoms": {"50 K": 2.6, "100 K": 7.8, "200 K": 14.7, "298 K": 18.4, "600 K": 22.7, "1000 K": 24.1}, "isochoric_specific_heat_at_298_K_J_per_g_K": 0.436, "mean_on_site_force_constant_N_per_m": {"La": 218, "Y": 175, "As": 748, "O": 252}, "rms_displacement_along_one_axis_at_298_K_Å": {"La": 0.067, "Y": 0.07, "As": 0.062, "O": 0.084}, "rms_displacement_along_one_axis_at_0_K_Å": {"La": 0.032, "Y": 0.036, "As": 0.033, "O": 0.057}, "rms_displacement_by_axis_at_298_K_Å": {"La": {"c": 0.063, "perpendicular to c": 0.069}, "Y": {"c": 0.068, "perpendicular to c": 0.071}, "As": {"c": 0.067, "perpendicular to c": 0.059}, "O": {"c": 0.086, "perpendicular to c": 0.084}}}, "structure": {"cell": {"a": 5.094, "c": 11.561}, "sites": [["La", "2a", 0, 0, 0], ["Y", "2c", 0, 0.5, 0.25], ["As", "2b", 0, 0, 0.5], ["As", "2d", 0, 0.5, 0.75], ["O", "8g", 0.129, 0.2477, 0.4199], ["O", "8g", 0.147, 0.7465, 0.8245]], "relaxed_in": "r²SCAN", "starting_structure": "a calculated one from the Alexandria database"}, "ground_state": {"method": "r²SCAN", "program": "dft", "energy_above_hull_meV_per_atom": 24, "magnetic_order": "none"}, "notes_on_the_results": {"notes": ["The zone's boundary is listed only where a wave doubles the cell. The softest mode there has 47% of its kinetic energy on La, 20% on Y, 18% on As and 15% on O, and moves the atoms mostly perpendicular to c. La moves furthest."]}, "run_times": {"this_property": ["r²SCAN single point, 85 runs: from 9 s (12 atoms, 72 k-points) to 31 s (24 atoms, 36 k-points) on 4 vCPUs (AMD EPYC), summing to 30 min.", "r²SCAN DFPT permittivity and Born charges with their ground state (12 atoms, 75 k-points, further k-points of its own for the field's response): 9 s on 16 vCPUs (AMD EPYC).", "phonopy, phonon spectrum and thermal properties from given force constants (12 atoms): 5 s on 4 vCPUs (AMD EPYC).", "phonopy, phonon density of states from given force constants (12 atoms): 3 s on 4 vCPUs (AMD EPYC).", "phonopy, phonon dispersion from given force constants (12 atoms): 1 s on 4 vCPUs (AMD EPYC).", "Together these used 2.0 vCPU-hours."]}}